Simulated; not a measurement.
{"formula": "MnO2", "space_group": "P4_2/m", "property": "dielectric response", "method": {"name": "r²SCAN+U (U = 1.7 eV on Mn) finite displacements for the vibrations and the Born charges, by forces and Berry phases, and HSE06 perturbation theory for the electronic permittivity, at 0 K, in its magnetic order", "program": "dft", "known_error": "In our tests of this method on magnetic insulators in which HSE06 gave a value, most of them with a U, the electronic permittivity was typically 5% from the measured one (12 crystals, whose mean errors reached 10%), and the static one typically 7% (15, many measured at room temperature, whose mean errors reached 21%)."}, "notes": ["Perturbation theory here doesn't take r²SCAN with spin, so the electronic permittivity is HSE06's, on the same structure.", "The indices and the reflectance, at normal incidence, hold well below the gap and above the vibrations, and the polarisability is by Clausius and Mossotti's relation. A single permittivity is a mean over directions, and the single index and the reflectance follow from the mean electronic permittivity. The principal indices are listed lowest first, and the birefringence is their spread.", "Tensors have x along a and y in the plane of a and b, and a Born tensor is that of the atom at its site's listed position, with a row for each direction of the field. An element's sites are numbered in the structure's order.", "The listed frequencies are harmonic, at Γ and transverse, with each degenerate set given once. Stability away from Γ wasn't calculated.", "The remaining notes are on the crystal's structure and ground state.", "In our tests on oxides, the gap in r²SCAN with a U missed measured ones by 0.5 eV on average, and was about as often too wide as too narrow.", "r²SCAN+U can choose the wrong magnetic order, or give one to a crystal that really has none."], "caution": "The crystal's structure or ground state is in some doubt; see the notes after the results.", "values": {"static_permittivity": 10.6, "electronic_permittivity": 5.09, "ionic_permittivity": 5.46, "refractive_index": 2.26, "principal_refractive_indices": [2.121, 2.121, 2.508], "birefringence": 0.387, "reflectance_below_the_gap": 0.149, "electronic_polarisability_Å3_per_formula_unit": 5.74, "static_permittivity_tensor": [[8.83, 0, 0], [0, 8.83, 0], [0, 0, 14.0]], "electronic_permittivity_tensor": [[4.5, 0, 0], [0, 4.5, 0], [0, 0, 6.29]], "born_charges_e": [{"site": "Mn1", "mean": 3.96, "tensor": [[0.45, -0.09, 0], [0.3, 5.7, 0], [0, 0, 5.72]]}, {"site": "Mn2", "mean": 4.46, "tensor": [[5.07, -0.61, 0], [-0.85, 2.77, 0], [0, 0, 5.55]]}, {"site": "O1", "mean": -2.48, "tensor": [[-2.42, 1.48, 0], [1.73, -2.16, 0], [0, 0, -2.86]]}, {"site": "O2", "mean": -2.03, "tensor": [[-0.63, 0.12, 0], [-0.25, -2.74, 0], [0, 0, -2.73]]}, {"site": "O3", "mean": -1.93, "tensor": [[-2.55, 0.05, 0], [0.21, -0.43, 0], [0, 0, -2.82]]}], "infrared_active_frequencies_cm-1": [116, 239, 252, 323, 400, 474, 497, 526, 535, 547, 608, 618, 762], "permittivity_that_each_adds": [0.02, 0.0, 0.08, 0.22, 0.52, 1.52, 0.77, 1.22, 0.28, 0.59, 0.06, 0.07, 0.12], "other_optical_frequencies_cm-1": [125, 128, 181, 190, 228, 266, 308, 317, 408, 470, 472, 499, 501, 525, 533, 544, 545, 548, 553, 592, 596, 639, 655, 683, 800], "highest_polar_longitudinal_frequency_cm-1": 800}, "measured": ["Measured on MnO2 (lambda, delithiated spinel, Fd-3m): highest zone-centre phonon 640 cm⁻¹ (powder, ex situ Raman mapping).", "Measured on MnO2 (pyrolusite, P42/mnm): refractive index 2.4 (at 589 nm).", "Measured on MnO2 (phase not stated): refractive index 2.25 (at 589 nm).", "Measured on MnO2 (phase not stated): refractive index 2.4.", "Measured on MnO2 (pyrolusite, P42/mnm): static permittivity 12.8 (at 1 MHz).", "Measured on MnO2 (pyrolusite, P42/mnm): static permittivity 12.8."], "structure": {"cell": {"a": 9.344, "c": 2.864}, "sites": [["Mn", "2c", 0, 0.5, 0], ["Mn", "4j", 0.2341, 0.0175, 0], ["O", "4j", 0.0842, 0.1525, 0], ["O", "4j", 0.1121, 0.6703, 0], ["O", "4j", 0.4049, 0.9051, 0]], "relaxed_in": "r²SCAN+U (U = 1.7 eV on Mn)", "starting_structure": "a calculated one from the Materials Project"}, "ground_state": {"method": "r²SCAN+U", "program": "dft", "energy_above_hull_meV_per_atom": 27, "magnetic_order": "antiferromagnetic"}, "notes_on_the_results": {"notes": ["Of the 5.46 that the ions add to the mean permittivity, 1.52 comes from the vibration at 474 cm⁻¹ (kinetic energy 72% O and 28% Mn), 1.22 from that at 526 cm⁻¹ (70% O and 30% Mn) and 0.77 from that at 497 cm⁻¹ (81% O and 19% Mn). The lowest vibration that adds 0.1 or more is at 323 cm⁻¹ (77% O and 23% Mn), and adds 0.22. The polar vibrations' mean frequency, weighted by what each adds and taken over inverse squares, is 481 cm⁻¹. That leaves out those under 323 cm⁻¹, which together add only 0.10.", "The lowest optical vibration's kinetic energy is 62% Mn and 38% O, and the highest one's 88% O and 12% Mn.", "The structure's symmetry forbids piezoelectricity.", "For comparison, the crystal was relaxed again and calculated wholly in PBEsol, with a U of 3.9 eV on Mn. Its volume there is 0.8% larger. Its gap on the k-mesh is then 1.75 eV. That gives a mean electronic permittivity of 5.92 and a static one of 10.7, with the lowest vibration at 111 cm⁻¹. That relaxation, and any run in PBEsol with phonons or Berry phases, count in this record's times, but not in its values.", "The remaining notes are on the crystal's structure and ground state.", "The crystal lies 27 meV per atom above another structure of this formula, a measured one (COD 1514234) in space group P4_2/mnm."]}, "run_times": {"this_property": ["r²SCAN+U finite-difference Γ-point phonons with their ground state (18 atoms, 56 k-points, spin-polarised): 8.9 min on 16 vCPUs (Intel Xeon).", "r²SCAN+U single point with Berry-phase polarisation, 19 runs (18 atoms, 90 k-points, spin-polarised): 10 to 91 s each on 16 vCPUs, summing to 10 min.", "HSE06 single point (18 atoms, 16 k-points, spin-polarised): 51 s on 16 vCPUs (Intel Xeon).", "HSE06 DFPT permittivity and Born charges with their ground state (18 atoms, 16 k-points, further k-points of its own for the field's response, spin-polarised): 10 min on 32 vCPUs (Intel Xeon).", "PBEsol+U single point (18 atoms, 40 k-points, spin-polarised): 16 s on 4 vCPUs (AMD EPYC).", "PBEsol+U single point (18 atoms, 144 k-points, spin-polarised): 14 s on 16 vCPUs (AMD EPYC).", "PBEsol+U relaxation (18 atoms, 40 k-points, spin-polarised, 5 steps): 9 s on 16 vCPUs (AMD EPYC).", "PBEsol+U single point with band energies, 2 runs (18 atoms, 144 k-points, spin-polarised): 20 s (bands at 92 k-points) and 20 s (bands at 38 k-points) on 16 vCPUs (AMD EPYC).", "PBEsol+U DFPT Γ-point phonons, permittivity and Born charges with their ground state (18 atoms, 56 k-points, further k-points of its own for the field's response, spin-polarised): 4.3 min on 16 vCPUs (Intel Xeon).", "Together these used 12 vCPU-hours."]}}